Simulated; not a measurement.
{"formula": "CaY3Co", "space_group": "Pm-3m", "property": "relaxed structure and formation energy", "method": {"name": "r²SCAN", "program": "dft", "known_error": "On magnetic metals in our tests, it missed measured formation enthalpies by 0.08 eV per atom and volumes by 2% on average. Its competing phases and elements may have used any of our builds. Put on one zero, their energies agreed within 0.13 meV per atom in nine of ten, but about one magnetic run in fifty ended in another state."}, "notes": ["A learned potential took the relaxation's first steps, and DFT finished it. No distortion of lower symmetry was looked for, except any that an order of spins or orbitals brings, so the crystal may be unstable against one.", "The hull is built from a list of measured and predicted phases of these elements, in the same method. Most of those were relaxed by a learned potential and then loosely by DFT, which in a few left the potential's cell as it was.", "In our tests the cohesive energies of 22 transition metals missed by 0.4 eV per atom on average, and a compound carries its elements' errors in proportion.", "The states at the Fermi level are averaged over about 0.1 eV.", "Our list of phases has no other structure of this formula, so none was compared.", "r²SCAN puts the magnetic metals Cr, Fe and Co too low in energy beside many of their compounds, so one that has been made can seem unstable, most of all where that element is among its competing phases. In our tests, the formation energies of CoSb, Co₂P, Zr₂Co, HfCo₂, FeGe, FeSi and Cr₃Si lay about 0.1 to 0.2 eV per atom above measured ones, but those of Pt's alloys with Cr or Fe (CrPt₃, FePt, FePt₃ and Fe₃Pt) lay about as far below.", "r²SCAN can give a metal moments that are too large, or that the real one lacks, and can choose the wrong order."], "structure": {"cell": {"a": 5.358}, "sites": [["Ca", "1a", 0, 0, 0], ["Y", "3c", 0, 0.5, 0.5], ["Co", "1b", 0.5, 0.5, 0.5]], "relaxed_in": "r²SCAN", "before_relaxation": {"source": "a calculated one from the Alexandria database", "space_group": "Pm-3m", "cell": {"a": 5.347}, "sites": [["Ca", "1a", 0, 0, 0], ["Y", "3c", 0, 0.5, 0.5], ["Co", "1b", 0.5, 0.5, 0.5]]}}, "values": {"formation_energy_eV_per_atom": 0.031, "energy_above_hull_meV_per_atom": 77, "cohesive_energy_eV_per_atom": 3.8, "band_gap_eV": 0.0, "states_at_fermi_level_per_eV_per_atom": 1.24, "unenhanced_sommerfeld_coefficient_mJ_per_K2_per_mol_of_atoms": 2.93, "density_g_per_cm3": 3.95, "volume_Å3_per_atom": 30.76, "magnetic_order": "antiferromagnetic", "kind_of_order_is_decided_in_this_method": true, "net_moment_μB_per_formula_unit": 0.0, "dimensions_of_bonding": 3, "is_polar": false, "nearest_neighbours_Å": {"Y–Co": 2.68, "Ca–Y": 3.79}, "neighbours": {"Ca": "12 Y at 3.79 Å [cuboctahedron]", "Y": "2 Co at 2.68 Å (180° apart), 4 Ca at 3.79 Å and 8 Y at 3.79 Å", "Co": "6 Y at 2.68 Å [octahedron]"}, "lowest_mixture_of_other_formulas": [{"formula": "YCo", "space_group": "R-3m", "share_of_atoms": 0.4, "formation_energy_eV_per_atom": -0.116, "structure_is_from": "the Materials Project"}, {"formula": "Y", "share_of_atoms": 0.4}, {"formula": "Ca", "share_of_atoms": 0.2}], "energy_above_that_mixture_meV_per_atom": 77}, "notes_on_the_results": {"notes": ["The formation energy is relative to fcc Ca, hcp Y (ferromagnetic in r²SCAN, unlike the real metal; the moments lower that metal by about 40 meV per Y atom) and ferromagnetic fcc Co (lower in r²SCAN than its usual form)."]}, "run_times": {"relaxation_and_ground_state": ["The learned potential PET-OMat, first guess at the structure, which DFT may not use (5 atoms): 7 s on 4 vCPUs (AMD EPYC).", "r²SCAN single point, 9 runs: from 8 s (5 atoms, 500 k-points, light settings) to 60 s (10 atoms, 250 k-points, spin-polarised, light settings) on 4 vCPUs, summing to 4.2 min.", "r²SCAN single point (10 atoms, 432 k-points, spin-polarised): 29 s on 16 vCPUs (Intel Xeon).", "r²SCAN relaxation (5 atoms, 256 k-points, spin-polarised, 4 steps): 42 s on 4 vCPUs (Intel Xeon).", "r²SCAN single point with band energies (10 atoms, 432 k-points, bands at 91 k-points, spin-polarised): 33 s on 16 vCPUs (AMD EPYC).", "Together these used 36 vCPU-minutes."]}}